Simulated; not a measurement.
{"formula": "AgIn5S8", "space_group": "F-43m", "property": "point defect", "of": {"defect": "In vacancy", "site": ["In", "4c", 0.25, 0.25, 0.25]}, "method": {"name": "HSE06 supercell at one k-point, with the atoms held where r²SCAN left them after a search in PBEsol, and corrected for its size", "program": "VASP 6.6.1, with our DFT code for the band gap and the permittivities, and pydefect 0.10.1 for the correction"}, "notes": ["Only the nearest neighbours are listed, so longer bonds may be left out.", "The remaining notes are on the crystal's structure and ground state.", "r²SCAN puts Cu's and Ag's filled d levels too high, so such a compound's gap is typically 0.6 to 1.1 eV too narrow, and can close."], "caution": "Some of these results are doubtful; see the notes after them.", "structure": {"cell": {"a": 10.882}, "sites": [["Ag", "4a", 0, 0, 0], ["In", "4c", 0.25, 0.25, 0.25], ["In", "16e", 0.6309, 0.6309, 0.6309], ["S", "16e", 0.3839, 0.3839, 0.3839], ["S", "16e", 0.8676, 0.8676, 0.8676]], "relaxed_in": "r²SCAN", "starting_structure": "a calculated one from the Materials Project"}, "values": {"host_band_gap_eV": 0.95, "stable_charges": [1, -3], "further_charges_may_be_stable": true, "transition_levels": [{"charges": "+1/-3", "above_valence_band_eV": 0.7, "below_conduction_band_eV": 0.25}]}, "ground_state": {"method": "r²SCAN", "program": "our DFT code", "energy_above_hull_meV_per_atom": 0, "magnetic_order": "none"}, "notes_on_the_results": {"notes": ["Charges from +1 to −3 were calculated, in a supercell of 56 atoms whose images lie 10.9 Å apart. There, at one mean-value k-point, away from Γ, VASP relaxed 19 defect structures with PBEsol, and then, with r²SCAN, the best at each charge that the defect held. A relaxation stops, often at its first step in the second functional, once it is predicted to gain under 4 meV more in the first or 8 meV in the second, and that gain is counted. One that runs out of steps may have up to 50 meV left. The size correction (after Kumagai and Oba) uses a static permittivity of 12.8, from our DFT code's perturbation theory with r²SCAN. That functional gives this crystal a direct gap of only 0.51 eV, so the permittivity is a rough one, from a coarse k-mesh that avoids the points of high symmetry. Of two sites it is on the one that is lowest at a charge of −3, by 2.13 eV in PBEsol. Its other charges were started only there, and on another site its levels may differ.", "VASP then ran HSE06 on five of the defect's structures and on the perfect cell, with the atoms held. Those are the states that were stable in r²SCAN or might become so, and the hybrid hasn't tested any other charge. The valence-band top is the perfect cell's highest level, moved by r²SCAN's step from its k-point to the true top, and the gap of 0.9 eV is HSE06's by our DFT code.", "As the Fermi level rises through the gap, the defect's charge goes from +1 to −3. (+1/−3) lies 0.70 eV above the valence-band top and 0.25 eV below the conduction-band bottom. It takes more than one electron at once (negative U), and there the charge 0 lies 0.17 eV higher, −1 lies 0.72 eV higher and −2 lies 0.14 eV higher.", "Counting from the valence-band top, the study from r²SCAN's energies, in the same gap, has (+1/−3) at 0.65 eV.", "At a charge of −3, its 4 nearest S (at first 2.52 Å away) move about 0.1 Å outwards. At a charge of +1, one S atom nearby moves 3.3 Å, into the empty site, and then has 2 S at 2.16 Å.", "At a charge of −1 or above, the vacancy's holes can bond the anions around it in many ways. So further starting structures brought those anions together, or moved one towards the empty site. The most promising new structures, if any, were also relaxed in r²SCAN, and count where it finds them clearly lower. A still lower one isn't ruled out. That near the conduction-band bottom, and at so high a charge, (+1/−3) may not lie in the gap at all, given the error of the correction for the cell's size. Not every starting structure settled in the search for a distortion that traps an electron at a charge of +1, so a lower state at a charge of 0 may have been missed.", "The study in r²SCAN has these doubts, which the hybrid hasn't tested. With the Fermi level at the valence-band top, S on In's site and a distant vacancy of S together cost 1.0 eV less, so there this vacancy may turn into such a pair.", "The remaining notes are on the crystal's structure and ground state.", "Learned potentials relaxed some other structures of this formula and put them higher, and DFT didn't calculate them, so one may still be lower."], "on_the_method": {"known_error": "This sort of defect wasn't checked systematically, but donors' levels deeper than 0.1 eV were 0.3 eV from measured ones on average, and anion vacancies' 0.5 eV."}}, "run_times": {"this_property": ["Our DFT code, r²SCAN single point (14 atoms, 3×3×3 k-mesh): 5 s on 4 vCPUs (AMD EPYC 9R45).", "Our DFT code, HSE06 single point with band energies (14 atoms, 4×4×4 k-mesh, bands at 1 k-point): 77 s on 16 vCPUs (Intel Xeon).", "Our DFT code, HSE06 single point (14 atoms, 4×4×4 k-mesh): 43 s on 16 vCPUs (Intel Xeon).", "Our DFT code, r²SCAN single point with band energies (14 atoms, 4×4×4 k-mesh, bands at 4 k-points): 20 s on 4 vCPUs (Intel Xeon).", "Our DFT code, r²SCAN DFPT permittivity and Born charges with their ground state (14 atoms, 3×3×3 k-mesh): 5.4 min on 4 vCPUs (Intel Xeon).", "Our DFT code, r²SCAN DFPT Γ-point phonons with their ground state (14 atoms, 3×3×3 k-mesh): 10 min on 16 vCPUs (Intel Xeon).", "pydefect, finite-size charge corrections, 28 runs: 2 s each on 4 vCPUs, summing to 56 s.", "Its runs, timed or not, include those on the perfect crystal, and the semilocal search for the defect's structures."]}}